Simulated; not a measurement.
{"formula": "Zr3Rh4Cu", "space_group": "Pmmm", "property": "relaxed structure and formation energy", "method": {"name": "r²SCAN", "program": "dft", "known_error": "On alloys and other crystals with few anions or none in our tests, it missed measured formation enthalpies by 0.05 eV per atom and volumes by 1.5% on average. Its competing phases and elements may have used any of our builds. Put on one zero, their energies agreed within 0.13 meV per atom in nine of ten, but about one magnetic run in fifty ended in another state."}, "notes": ["A learned potential took the relaxation's first steps, and DFT finished it. No distortion of lower symmetry was looked for, except any that an order of spins or orbitals brings, so the crystal may be unstable against one.", "The hull is built from a list of measured and predicted phases of these elements, in the same method. Most of those were relaxed by a learned potential and then loosely by DFT, which in a few left the potential's cell as it was.", "In our tests the cohesive energies of 22 transition metals missed by 0.4 eV per atom on average, and a compound carries its elements' errors in proportion.", "The states at the Fermi level are averaged over about 0.1 eV.", "A label such as Zr1 counts that element's sites, in the structure's order.", "The formation energy is relative to ω-Zr (lower in r²SCAN than its usual form), fcc Rh and fcc Cu.", "Our list of phases has no other structure of this formula, so none was compared."], "structure": {"cell": {"a": 3.553, "b": 4.226, "c": 8.683}, "sites": [["Zr", "1a", 0, 0, 0], ["Zr", "2r", 0, 0.5, 0.2773], ["Rh", "1f", 0.5, 0.5, 0], ["Rh", "1h", 0.5, 0.5, 0.5], ["Rh", "2s", 0.5, 0, 0.2558], ["Cu", "1c", 0, 0, 0.5]], "relaxed_in": "r²SCAN", "before_relaxation": {"source": "a guess, made by putting other elements into another crystal's structure, and relaxing or resizing it with learned potentials", "space_group": "Pmmm", "cell": {"a": 3.573, "b": 4.209, "c": 8.659}, "sites": [["Zr", "1a", 0, 0, 0], ["Zr", "2r", 0, 0.5, 0.2774], ["Rh", "1f", 0.5, 0.5, 0], ["Rh", "1h", 0.5, 0.5, 0.5], ["Rh", "2s", 0.5, 0, 0.2565], ["Cu", "1c", 0, 0, 0.5]]}}, "values": {"formation_energy_eV_per_atom": -0.758, "energy_above_hull_meV_per_atom": 18, "cohesive_energy_eV_per_atom": 6.1, "band_gap_eV": 0.0, "states_at_fermi_level_per_eV_per_atom": 0.34, "unenhanced_sommerfeld_coefficient_mJ_per_K2_per_mol_of_atoms": 0.8, "density_g_per_cm3": 9.54, "volume_Å3_per_atom": 16.3, "magnetic_order": "none", "dimensions_of_bonding": 3, "is_polar": false, "nearest_neighbours_Å": {"Zr–Rh": 2.63, "Rh–Cu": 2.76}, "neighbours": {"Zr1": "8 Rh (4 at 2.76 and 4 at 2.84 Å) and 6 Zr (4 at 3.20 and 2 at 3.55 Å)", "Zr2": "8 Rh (2 at 2.63, 4 at 2.77 and 2 at 2.99 Å), 2 Cu at 2.86 Å and 2 Zr at 3.20 Å", "Rh1": "8 Zr (4 at 2.76 and 4 at 2.99 Å) and 4 Rh at 3.07 Å [distorted cuboctahedron]", "Rh2": "4 Zr at 2.63 Å, 4 Cu at 2.76 Å and 4 Rh at 2.99 Å [cuboctahedron]", "Rh3": "2 Cu at 2.77 Å, 6 Zr (4 at 2.77 and 2 at 2.84 Å) and 4 Rh (2 at 2.99 and 2 at 3.07 Å) [cuboctahedron]", "Cu": "8 Rh (4 at 2.76 and 4 at 2.77 Å) and 4 Zr at 2.86 Å [cuboctahedron]"}, "shortest_distances_of_other_pairs_Å": {"Cu–Cu": 3.55}, "lowest_mixture_of_other_formulas": [{"formula": "Zr2Rh3Cu", "space_group": "P-3m1", "share_of_atoms": 0.75, "formation_energy_eV_per_atom": -0.745, "structure_is_by_analogy": true}, {"formula": "ZrRh", "space_group": "Pnma", "share_of_atoms": 0.25, "formation_energy_eV_per_atom": -0.871, "structure_is_from": "the Materials Project"}], "energy_above_that_mixture_meV_per_atom": 18}, "notes_on_the_results": {"notes": ["The relaxed crystal is itself among the listed phases, one built by analogy with a form of Rh₄CuAl₃.", "No lower state came from starting with parallel spins."]}, "run_times": {"relaxation_and_ground_state": ["The learned potential PET-MAD, first guess at the structure, which DFT may not use (8 atoms): 10 s on 4 vCPUs (AMD EPYC).", "r²SCAN single point, 5 runs (8 atoms): from 11 s (252 k-points, light settings) to 25 s (640 k-points) on 4 vCPUs (AMD EPYC), summing to 85 s.", "r²SCAN relaxation (8 atoms, 288 k-points, 6 steps): 9 s on 16 vCPUs (AMD EPYC).", "r²SCAN single point with band energies (8 atoms, 336 k-points, bands at 296 k-points): 9 s on 16 vCPUs (AMD EPYC).", "Together these used 11 vCPU-minutes."]}}